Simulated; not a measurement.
{"formula": "SrPd7Sn2P2", "space_group": "C2/m", "property": "Mössbauer parameters", "of": {"nucleus": "119Sn"}, "method": {"name": "r²SCAN", "program": "dft", "known_error": "In our tests its isomer shifts missed 27 measured ones by 0.12 mm/s on average, and its splittings were typically a quarter off, and too large for tin(II)."}, "notes": ["The parameters are for atoms at rest. Velocities are for the γ ray of 23.87 keV. The splitting has the sign of eQVzz, for the excited level's tabulated quadrupole moment Q of −132 mb (Stone, IAEA, INDC(NDS)-0833, 2021).", "The isomer shift is against CaSnO₃ or SnO₂, from the density at the nucleus by a straight line that is fitted to the measured shifts of 27 sites. How well it ranks similar crystals hasn't been tested.", "Spin–orbit coupling is left out, which can move the gradients at and beside Sn. In our tests it moved some heavy elements' by next to nothing, and Bi's in Bi₂Se₃ by over half."], "caution": "The crystal's structure or ground state is in some doubt; see the notes after the results.", "values": {"sites": {"Sn": {"isomer_shift_mm_per_s": 2.01, "quadrupole_splitting_mm_per_s": 1.26, "Vzz_1e21_V_per_m2": -15.2, "asymmetry": 0.02, "Vzz_axis": "towards a neighbouring Pd"}}}, "structure": {"cell": {"a": 6.303, "b": 6.15, "c": 11.728, "beta": 92.61}, "sites": [["Sr", "2a", 0, 0, 0], ["Pd", "2b", 0, 0.5, 0], ["Pd", "4i", 0.3617, 0, 0.595], ["Pd", "8j", 0.1079, 0.2428, 0.7467], ["Sn", "4i", 0.1598, 0, 0.3951], ["P", "4i", 0.3689, 0, 0.8164]], "relaxed_in": "r²SCAN", "starting_structure": "a calculated one from the Alexandria database"}, "ground_state": {"method": "r²SCAN", "program": "dft", "energy_above_hull_meV_per_atom": 111, "magnetic_order": "none"}, "notes_on_the_results": {"notes": ["By Löwdin's projections, Sn's valence shell holds 1.49 s and 2.53 p electrons, of which the p orbital along the axis of Vzz holds 0.94 electrons, and the two across it 0.80 each on average. These counts move charge from anions to cations, so they compare only between sites with like neighbours, and to about 0.03 electron. In our tests an imbalance of under 0.2 electron followed the gradient poorly. In a few test crystals an s electron was worth about +3.6 mm/s of shift, and a p electron −0.4.", "The remaining notes are on the crystal's structure and ground state.", "Started from a learned potential's guess instead, DFT relaxes the crystal into another form, with space group C2/m and 18.70 Å³ per atom, which is 5 meV per atom lower."]}, "run_times": {"this_property": ["r²SCAN single point with electric field gradients, 2 runs (12 atoms): 7 s (384 k-points) and 46 s (864 k-points) on 16 vCPUs.", "r²SCAN single point (12 atoms, 384 k-points): 26 s on 16 vCPUs (Intel Xeon).", "Together these used 21 vCPU-minutes."]}}